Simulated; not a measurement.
{"formula": "ZnS", "space_group": "P6_3mc", "property": "point defect", "of": {"defect": "interstitial H"}, "method": {"name": "HSE06 supercell at one k-point, with the atoms relaxed from where r²SCAN left them after a search in PBEsol, and corrected for its size, with r²SCAN's changes of energy in a larger supercell of 112 atoms", "program": "VASP 6.6.1, with our DFT code for the band gap and the permittivities, and pydefect 0.10.1 for the correction", "known_error": "Hydrogen's levels were 0.09 eV from measured ones on average in eight semiconductors, though in wide gaps it came out deep where a shallow state is also seen; those tests had no larger supercell and no relaxation in the hybrid."}, "notes": ["Charges from +1 to −1 were calculated, in a supercell of 56 atoms whose images lie 10.1 Å apart. There, at one mean-value k-point, away from Γ, VASP relaxed 21 defect structures with PBEsol, and then, with r²SCAN, the best at each charge that the defect held. A relaxation stops, often at its first step in the second functional, once it is predicted to gain under 4 meV more in the first or 8 meV in the second, and that gain is counted. One that runs out of steps may have up to 50 meV left. The size correction (after Kumagai and Oba) uses a static permittivity of 8.4 to 8.6 by axis.", "Only its likeliest places were calculated, so a lower one may have been missed. Only the nearest neighbours are listed, so longer bonds may be left out.", "The remaining notes are on the crystal's structure and ground state.", "The gap in r²SCAN is typically 20 to 30% too narrow, by our tests."], "caution": "Some of these results are doubtful; see the notes after them.", "structure": {"cell": {"a": 3.809, "c": 12.466}, "sites": [["Zn", "2a", 0, 0, 0], ["Zn", "2b", "1/3", "2/3", 0.2499], ["S", "2a", 0, 0, 0.1871], ["S", "2b", "1/3", "2/3", 0.4375]], "relaxed_in": "r²SCAN", "starting_structure": "a measured one from the Crystallography Open Database"}, "values": {"host_band_gap_eV": 3.4, "stable_charges": [1, -1], "transition_levels": [{"charges": "+1/-1", "above_valence_band_eV": 2.26, "below_conduction_band_eV": 1.15}]}, "ground_state": {"method": "r²SCAN", "program": "our DFT code", "energy_above_hull_meV_per_atom": 0, "magnetic_order": "none"}, "notes_on_the_results": {"notes": ["VASP then relaxed the perfect cell and four of the defect's structures in HSE06, on the same lattice. The perfect cell's atoms moved by up to 0.01 Å, which gained 0.00 eV, and the defect's structures were given the same moves beforehand. The valence-band top is the perfect cell's highest level, moved by r²SCAN's step from its k-point to the true top, and the gap of 3.4 eV is HSE06's by our DFT code.", "With r²SCAN, VASP also relaxed the states that are stable or nearly so in a larger supercell, of 112 atoms whose images lie 13.2 Å apart, and corrected them likewise. That changed their energies by +0.01 eV at +1, −0.05 eV at 0 and −0.01 eV at −1. HSE06 wasn't run in that cell, and its energies at those charges are given the same changes.", "As the Fermi level rises through the gap, the defect's charge goes from +1 to −1. (+1/−1) lies 2.26 eV above the valence-band top and 1.15 eV below the conduction-band bottom. It takes more than one electron at once (negative U), and there the charge 0 lies 0.47 eV higher.", "Counting from the valence-band top, the study from r²SCAN's energies, in the same gap, has (+1/−1) at 2.16 eV.", "At a charge of +1, it has 1 S at 1.34 Å, and one Zn atom has moved 0.9 Å away from it. At a charge of −1, it has 2 Zn at 1.80 Å.", "The defect's own relaxation in HSE06 gained 0.01 eV at +1, 0.04 eV at 0 and 0.03 eV at −1.", "From H₂ gas at 1000 K and 1 bar, whatever else that would form, H⁺ costs 0.35 eV with the Fermi level at the valence-band top.", "The following capture's numbers are only for information, and aren't settled, since one of its two states isn't counted as stable. At a charge of −1 the defect can capture a hole from the valence-band top, which frees 1.78 eV. The atoms then move, by 5.8 amu^½ Å in mass-weighted distance, and give 0.89 eV to phonons, so the emission peaks at 0.89 eV. Of that relaxation, 0.12 eV is the correction for the cell's size, mostly for the ions' polarisation beyond it. The motion and its forces are only those within the cell. By the forces that set off that motion, the phonons' mean energy is 22 meV, and so the Huang–Rhys factor is 41. That makes the band 0.33 eV wide at half its height in the cold, and 0.52 eV at 300 K. The two states' parabolas cross 0.22 eV up, which is the classical barrier to capture without light. Any error in HSE06's gap passes into these energies. This capture is at the level (0/−1), 1.78 eV above the valence-band top and 1.62 eV below the conduction-band bottom. That isn't among the levels above, since the state at a charge of 0 misses being stable by 0.47 eV where it comes nearest. In that state, with one unpaired electron and 57% of the atoms' spin on one H, it has 3 Zn at 2.21 to 2.42 Å and 2 S at 2.62 to 2.70 Å.", "HSE06 often makes so wide a gap too narrow, by a few tenths of an eV or, in the widest, by over 2 eV, so levels may lie further from one edge or both than is given, and one just inside the true gap may be missed.", "Another form of this crystal is 1 meV per atom lower, so this one may be unstable to a distortion that this supercell can't hold."]}, "run_times": {"this_property": ["Our DFT code, r²SCAN single point (8 atoms, 72 k-points): 7 s on 4 vCPUs (AMD EPYC).", "Our DFT code, HSE06 single point (8 atoms, 72 k-points): 16 s on 16 vCPUs (AMD EPYC).", "Our DFT code, r²SCAN single point with band energies (8 atoms, 192 k-points, bands at 4 k-points): 6 s on 4 vCPUs (AMD EPYC).", "Our DFT code, r²SCAN DFPT Γ-point phonons, permittivity and Born charges with their ground state (8 atoms, 147 k-points, further k-points of its own for the field's response): 23 s on 16 vCPUs (AMD EPYC).", "pydefect, finite-size charge corrections, 31 runs: 2 to 3 s each on 4 vCPUs, summing to 76 s.", "Its runs, timed or not, include those on the perfect crystal, and the semilocal search for the defect's structures."]}}